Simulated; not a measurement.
{"formula": "Ti6IrZn5", "space_group": "Cmmm", "property": "plasma frequency and Fermi velocity", "method": {"name": "r²SCAN", "program": "The DFT code and BoltzTraP2 26.3.1", "known_error": "In our tests on 28 metals, its plasma frequencies missed the measured ones by 13% in the median and were mostly too high, most of all in the magnets Fe and FeSn, at 1.7 and 2.6 times the measured."}, "notes": ["BoltzTraP2 interpolated the bands from 478 irreducible k-points. The sums over the Fermi surface are at 300 K, without spin–orbit coupling. The plasma frequency is Drude's, unscreened. All electrons are taken to have one mean free path λ, which isn't calculated. Correlations that make electrons heavier are left out."], "values": {"plasma_frequency_eV": 2.14, "rms_fermi_velocity_1e5_m_per_s": 2.16, "resistivity_times_mean_free_path_1e-16_ohm_m2": 24.5, "lowest_plasma_frequency_eV": 1.92, "highest_plasma_frequency_eV": 2.47, "resistivity_times_mean_free_path_along_best_axis_1e-16_ohm_m2": 19.3, "resistivity_times_mean_free_path_along_worst_axis_1e-16_ohm_m2": 29.2}, "structure": {"cell": {"a": 4.385, "b": 13.172, "c": 6.278}, "sites": [["Ti", "4k", 0, 0, 0.2508], ["Ti", "8n", 0, 0.3349, 0.248], ["Ir", "2b", 0.5, 0, 0], ["Zn", "2c", 0.5, 0, 0.5], ["Zn", "4i", 0, 0.1671, 0], ["Zn", "4j", 0, 0.1698, 0.5]], "relaxed_in": "r²SCAN", "starting_structure": "a calculated one from the Alexandria database"}, "ground_state": {"method": "r²SCAN", "program": "dft", "energy_above_hull_meV_per_atom": 44, "magnetic_order": "none"}, "notes_on_the_results": {"notes": ["The plasma frequency is 2.47 eV along a, 1.99 along b and 1.92 along c, with a root mean square of 2.14. On their own k-mesh, these sums have 0.57 states per eV and atom at the Fermi level.", "The resistivity times λ is 19.3 × 10⁻¹⁶ Ω m² along a, 27.4 along b and 29.2 along c, with a harmonic mean of 24.5."]}, "run_times": {"this_property": ["r²SCAN single point with band energies, 5 runs (12 atoms, 270 k-points): from 10 s (bands at 192 k-points) to 21 s (bands at 320 k-points) on 16 vCPUs (AMD EPYC), summing to 77 s.", "BoltzTraP2, band interpolation and Boltzmann transport, 3 runs (12 atoms, 9 bands): from 4 s (88 irreducible k-points) to 6 s (192 irreducible k-points) on 4 vCPUs (Intel Xeon), summing to 14 s.", "Together these used 21 vCPU-minutes."]}}